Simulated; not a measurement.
{"formula": "Y3Ru2Sn3", "space_group": "C2/m", "property": "Mössbauer parameters", "of": {"nucleus": "119Sn"}, "method": {"name": "r²SCAN", "program": "dft", "known_error": "In our tests its isomer shifts missed 27 measured ones by 0.12 mm/s on average, and its splittings were typically a quarter off, and too large for tin(II)."}, "notes": ["The parameters are for atoms at rest. Velocities are for the γ ray of 23.87 keV. The splitting has the sign of eQVzz, for the excited level's tabulated quadrupole moment Q of −132 mb (Stone, IAEA, INDC(NDS)-0833, 2021). A site's number counts its element's sites in the structure's order.", "The isomer shift is against CaSnO₃ or SnO₂, from the density at the nucleus by a straight line that is fitted to the measured shifts of 27 sites. How well it ranks similar crystals hasn't been tested.", "Spin–orbit coupling is left out, which can move the gradients at and beside Sn. In our tests it moved some heavy elements' by next to nothing, and Bi's in Bi₂Se₃ by over half.", "Where the asymmetry is near 1, the signs and Vzz's axis say little."], "structure": {"cell": {"a": 15.948, "b": 4.688, "c": 5.167, "beta": 100.54}, "sites": [["Y", "2a", 0, 0, 0], ["Y", "4i", 0.1679, 0, 0.5821], ["Ru", "4i", 0.2091, 0, 0.1022], ["Sn", "2d", 0, 0.5, 0.5], ["Sn", "4i", 0.3639, 0, 0.9301]], "relaxed_in": "r²SCAN", "starting_structure": "a calculated one from the Alexandria database"}, "values": {"sites": {"Sn1": {"isomer_shift_mm_per_s": 2.14, "quadrupole_splitting_mm_per_s": 1.61, "Vzz_1e21_V_per_m2": -18.6, "asymmetry": 0.52, "Vzz_axis": "along b"}, "Sn2": {"isomer_shift_mm_per_s": 1.76, "quadrupole_splitting_mm_per_s": -2.3, "Vzz_1e21_V_per_m2": 24.5, "asymmetry": 0.92, "Vzz_axis": "at 87° to its shortest bond (to Ru)"}}, "mean_isomer_shift_mm_per_s": 1.89}, "ground_state": {"method": "r²SCAN", "program": "dft", "energy_above_hull_meV_per_atom": 115, "magnetic_order": "none"}, "notes_on_the_results": {"notes": ["By Löwdin's projections, Sn1's valence shell holds 1.51 s and 2.93 p electrons, of which the p orbital along the axis of Vzz holds 1.18 electrons, and the two across it 0.87 each on average; Sn2's valence shell holds 1.33 s and 2.88 p electrons, of which the p orbital along the axis of Vzz holds 0.84 electrons, and the two across it 1.02 each on average. These counts move charge from anions to cations, so they compare only between sites with like neighbours, and to about 0.03 electron. In our tests such counts followed large changes of a gradient, but not always those of about 10%. In a few test crystals an s electron was worth about +3.6 mm/s of shift, and a p electron −0.4."]}, "run_times": {"this_property": ["r²SCAN single point with electric field gradients, 2 runs (8 atoms): 19 s (2,304 k-points) and 23 s (960 k-points) on 16 vCPUs.", "r²SCAN single point (8 atoms, 540 k-points): 7 s on 16 vCPUs (AMD EPYC).", "Together these used 13 vCPU-minutes."]}}